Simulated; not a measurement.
{"formula": "Ba2Sr2Mg3", "space_group": "R-3m", "property": "relaxed structure and formation energy", "method": {"name": "r²SCAN", "program": "dft", "known_error": "On alloys and other crystals with few anions or none in our tests, it missed measured formation enthalpies by 0.05 eV per atom and volumes by 1.5% on average. Its competing phases and elements may have used any of our builds. Put on one zero, their energies agreed within 0.13 meV per atom in nine of ten, but about one magnetic run in fifty ended in another state."}, "notes": ["A learned potential took the relaxation's first steps, and DFT finished it. No distortion of lower symmetry was looked for, except any that an order of spins or orbitals brings, so the crystal may be unstable against one.", "The states at the Fermi level are averaged over about 0.1 eV.", "A label such as Mg1 counts that element's sites, in the structure's order."], "caution": "Some of these results are doubtful; see the notes after them.", "structure": {"cell": {"a": 6.152, "c": 28.723}, "sites": [["Ba", "6c", 0, 0, 0.3817], ["Sr", "6c", 0, 0, 0.1271], ["Mg", "3a", 0, 0, 0], ["Mg", "6c", 0, 0, 0.2532]], "relaxed_in": "r²SCAN", "before_relaxation": {"source": "a calculated one from the Alexandria database", "space_group": "R-3m", "cell": {"a": 6.113, "c": 28.836}, "sites": [["Ba", "6c", 0, 0, 0.3802], ["Sr", "6c", 0, 0, 0.1271], ["Mg", "3a", 0, 0, 0], ["Mg", "6c", 0, 0, 0.2529]]}}, "values": {"formation_energy_eV_per_atom": null, "cohesive_energy_eV_per_atom": 1.8, "band_gap_eV": 0.0, "states_at_fermi_level_per_eV_per_atom": 0.82, "unenhanced_sommerfeld_coefficient_mJ_per_K2_per_mol_of_atoms": 1.94, "density_g_per_cm3": 2.77, "volume_Å3_per_atom": 44.84, "magnetic_order": "antiferromagnetic", "kind_of_order_is_decided_in_this_method": false, "net_moment_μB_per_formula_unit": 0.0, "dimensions_of_bonding": 3, "is_polar": false, "nearest_neighbours_Å": {"Sr–Mg": 3.62, "Ba–Mg": 3.67}, "neighbours": {"Ba": "7 Mg (3 at 3.67, 1 at 3.69 and 3 at 3.81 Å) and 3 Sr at 4.21 Å", "Sr": "5 Mg (1 at 3.62, 1 at 3.65 and 3 at 3.80 Å), 3 Ba at 4.21 Å and 3 Sr at 4.22 Å", "Mg1": "2 Sr at 3.65 Å and 6 Ba at 3.81 Å", "Mg2": "4 Sr (1 at 3.62 and 3 at 3.80 Å) and 4 Ba (3 at 3.67 and 1 at 3.69 Å)"}, "energy_above_hull_meV_per_atom": null}, "notes_on_the_results": {"notes": ["The energy above the hull has no value, since the competing phases weren't searched for spins that no one atom holds, which could lower them too. Nor were the elements, so the formation energy, which such spins could change by much of its size, has no value either.", "The magnetic order is undecided, since the lowest states are too close to rank with confidence. The spin density's absolute value adds up to 1.55 μB per formula unit, and the moments within atomic spheres, without their signs, to 0.26. Before it's relaxed, this state lies 2.5 meV per atom below the one without spin, and 2.5 on a finer k-mesh. Another pattern of the spins is too close in energy to rank, so the pattern is in doubt, and with it the bands near the Fermi level. DFT often gives a metal weak moments that the real one lacks, so this one's may not be real.", "The lowest ferrimagnetic state lies 0.9 meV per atom above this one, with the full k-points and before either is relaxed.", "In its magnetic order, a distortion strains the crystal by up to 0.2%, which is averaged out in the structure that is given."]}, "run_times": {"relaxation_and_ground_state": ["The learned potential PET-MAD, first guess at the structure, which DFT may not use (7 atoms): 12 s on 4 vCPUs (Intel Xeon).", "r²SCAN single point, 3 runs (7 atoms): from 7 s (108 k-points, light settings) to 18 s (32 k-points, spin-polarised) on 4 vCPUs, summing to 42 s.", "r²SCAN relaxation, 2 runs (7 atoms): 9 s (196 k-points, 5 steps) and 10 s (320 k-points, 4 steps) on 16 vCPUs (AMD EPYC).", "r²SCAN single point, 24 runs: from 12 s (7 atoms, 128 k-points, light settings) to 13 min (7 atoms, 864 k-points, spin-polarised) on 4 vCPUs (Intel Xeon), summing to 44 min.", "r²SCAN single point (14 atoms, 432 k-points, spin-polarised): 2.2 min on 16 vCPUs (Intel Xeon).", "r²SCAN relaxation (14 atoms, 196 k-points, spin-polarised, 4 steps): 2.8 min on 16 vCPUs (Intel Xeon).", "r²SCAN single point with band energies (14 atoms, 196 k-points, bands at 112 k-points, spin-polarised): 2.3 min on 16 vCPUs (Intel Xeon).", "Together these used 5.0 vCPU-hours."]}}